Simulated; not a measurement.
{"material": "amorphous SiO₂/largely crystalline HfO₂ with an oxide layer of 75% Ti and 25% Ga", "family": "dipole layers between amorphous silica and largely crystalline hafnia", "design": {"dopant": "Ga", "codopant": "Ti", "share": 75}, "added_cations_1e14_per_cm2": {"Ga": 1.81, "Ti": 5.44}, "method": "Learned potentials made this structure. NEP89 quenched the two films, and PET-MAD relaxed them, and then, with every mass set to 25 u, melted the middle of the stack at 5000 K, held it at 3200 K for 4.5 ps, cooled it to 1400 K in 9 ps and then to 100 K, and relaxed it. r²SCAN at 500 eV (PAW, Γ point, dipole correction) then relaxed it for up to 12 steps, towards 0.12 eV/Å. Atoms tagged 0 stayed where the potentials put them, and those tagged 2 moved as one body. The undoped stacks' and crystalline oxides' values were calculated beforehand in the DFT code, with the same PAW files. A threshold shift is the vacuum step of a blank, which is the same stack with a layer of HfO₂, less this stack's.", "check_against_measurements": "This method missed its check: for six elements, differences between mean shifts were 0.32 V off, where 0.25 was allowed and predicting no change gives 0.44. That supports a large change's direction, and not its size. The other quantities are unchecked. No measured shift was compared for Ga. Measured with Ti alone, in other stacks: about +0.25 V for 1 nm of its oxide (Maeng et al., Applied Physics Letters 96, 082905, 2010).", "limits": "There is no silicon channel, gate metal or fixed charge, and the layer was put at the interface by hand. The potentials have no explicit long-range electrostatics. PET-MAD's energies favour large dipoles more than r²SCAN's do, so it probably exaggerates differences between layers. The slab's free faces can set its gap. The melt's height is fixed by an assumed volume for each oxide, which the added thickness mostly repeats.", "note": "This is one small glass. Its step scatters from glass to glass by 0.6 to 1.2 V, depending on the layer, so only the mean of many is a prediction. A state's shares are as the DFT code divides it among the atoms, and another division would give other shares.", "zero_of_the_shifts": "The blank only adds HfO₂ to HfO₂, which should shift nothing, yet its vacuum step lies 0.26 ± 0.05 V from that of the stack with no layer, for an unknown cause. So the zero of these shifts is unsure by about that much, and those from the blank were mostly more negative than the measured ones.", "threshold_shift_of_all_cells_V": {"mean": 0.003, "standard_error": 0.065, "cells": 126, "mean_from_the_stack_with_no_layer": 0.259}, "r2SCAN": {"vacuum_step_hafnia_less_silica_eV": -1.606, "slab_gap_eV": 3.363, "highest_filled_state_shares": {"O": 0.96, "Si": 0.0, "Hf": 0.04, "Ti": 0.0, "Ga": 0.0}, "lowest_empty_state_shares": {"O": 0.2, "Si": 0.0, "Hf": 0.03, "Ti": 0.77, "Ga": 0.0}, "threshold_shift_V": -0.002, "largest_force_left_eV_per_angstrom": 0.088, "dopants": {"Ga": {"effective_coordination_number": 4.35, "oxygen_bond_angstrom": 1.871, "share_of_its_oxygens_on_Si": 0.38, "share_of_its_oxygens_on_Hf": 0.38}, "Ti": {"effective_coordination_number": 3.97, "oxygen_bond_angstrom": 1.847, "share_of_its_oxygens_on_Si": 0.29, "share_of_its_oxygens_on_Hf": 0.52}}, "Si_O_Si_bridges": 44, "oxygens_on_one_Si": 8, "O_O_bonds": 0}, "structure_from_the_learned_potentials": {"cell_angstrom": [10.5, 10.5, 29.0], "elements": "O O O Si O Si O Si O O O Si Si O Si O Si O O Si O O O Si Si O O O Si Si O Si O Si O Si O Si O Si O O Si O Si O O O O Si O O O O O O O O O O Si O Si O Si O O O O O Si O Hf Hf O Hf O O O O O O Hf O Hf Hf O Hf O Hf O O O O O Hf Hf Hf O O Hf O Hf O O O O Hf Hf O O O Hf O O O Hf O O Hf O O O Hf O O O O O O Hf O Hf O O O Hf O O Hf O O Hf O Ti O O Ti O O O O Ti Ti O O O O Ga O O Ti Ti O Ga O O", "tags": "11101001101000111110100100000011100101010110010010110101001111001000111022211212212212111122111211121212112121212212112221222121211121221212122111111111111111111111111", "positions_angstrom": [[2.836, 5.737, 10.152], [3.098, 0.287, 12.355], [4.655, 0.482, 10.094], [3.048, 6.274, 8.685], [6.231, 7.467, 12.835], [3.704, 4.766, 6.22], [3.866, 1.414, 7.73], [2.271, 9.808, 13.362], [10.191, 10.227, 9.937], [5.513, 8.206, 5.605], [9.047, 5.62, 13.84], [8.765, 9.824, 6.538], [5.03, 0.634, 8.547], [2.208, 0.648, 5.781], [0.232, 8.111, 11.898], [0.921, 9.443, 12.563], [5.679, 7.272, 9.241], [6.92, 9.834, 12.205], [8.452, 1.61, 10.074], [8.962, 6.721, 6.729], [5.886, 6.051, 10.28], [8.94, 5.704, 8.009], [10.147, 10.12, 5.694], [3.437, 4.64, 11.199], [7.987, 1.631, 8.525], [7.657, 6.452, 5.758], [0.04, 3.918, 9.166], [5.44, 9.821, 7.656], [5.764, 9.775, 6.049], [8.961, 4.293, 8.805], [9.149, 8.369, 12.147], [6.028, 8.593, 11.676], [0.409, 1.934, 10.963], [3.611, 1.467, 6.13], [2.461, 5.691, 5.617], [6.434, 4.638, 10.853], [8.666, 0.412, 7.728], [9.675, 0.927, 10.864], [1.766, 6.825, 7.864], [0.97, 9.414, 9.413], [6.324, 6.992, 7.803], [7.726, 4.347, 9.883], [3.627, 10.126, 10.974], [6.371, 1.542, 8.597], [6.106, 6.777, 6.197], [9.191, 0.509, 12.339], [8.414, 3.063, 7.875], [5.112, 5.533, 5.794], [2.41, 9.842, 9.974], [1.471, 6.856, 6.255], [6.436, 8.426, 10.091], [0.672, 8.009, 10.302], [4.819, 0.511, 5.453], [3.65, 5.453, 12.557], [8.879, 8.308, 7.134], [2.092, 3.694, 11.177], [3.632, 4.993, 7.84], [3.628, 3.132, 5.808], [0.769, 6.839, 12.798], [9.918, 4.192, 11.786], [8.414, 9.68, 12.836], [4.421, 8.822, 11.524], [1.202, 9.896, 6.2], [1.726, 8.403, 5.72], [8.725, 4.306, 12.929], [1.096, 9.805, 7.804], [4.09, 7.516, 8.884], [7.354, 10.024, 5.721], [8.853, 3.077, 14.036], [4.917, 3.909, 10.907], [0.526, 3.523, 10.763], [10.402, 6.494, 5.987], [4.125, 9.486, 23.113], [9.382, 9.481, 23.125], [5.271, 0.733, 23.547], [3.077, 9.448, 19.349], [1.699, 4.196, 19.814], [0.345, 2.481, 21.728], [6.864, 0.594, 16.173], [5.597, 5.985, 21.728], [5.268, 4.236, 23.542], [4.308, 7.684, 19.639], [4.121, 5.982, 23.112], [8.127, 2.481, 21.542], [5.576, 0.9, 17.788], [1.462, 0.733, 22.01], [2.527, 7.9, 16.558], [0.655, 7.641, 17.781], [1.941, 5.777, 14.862], [8.485, 6.086, 19.436], [0.348, 9.482, 21.729], [8.123, 5.984, 21.541], [1.73, 2.426, 17.795], [9.544, 2.584, 17.666], [4.248, 4.284, 19.795], [1.457, 7.732, 22.006], [5.694, 4.256, 18.38], [3.101, 2.448, 19.415], [7.058, 7.735, 19.89], [2.831, 0.738, 23.485], [0.338, 0.792, 18.093], [0.024, 7.727, 23.54], [3.127, 5.988, 19.442], [5.267, 7.733, 23.543], [1.88, 5.764, 17.74], [9.529, 0.806, 19.61], [8.086, 0.733, 23.503], [5.837, 7.674, 18.201], [4.122, 2.482, 23.114], [6.967, 0.822, 19.846], [2.87, 5.979, 21.523], [4.416, 9.188, 17.672], [1.459, 4.231, 22.007], [2.876, 9.494, 21.525], [4.442, 2.706, 17.872], [5.602, 9.486, 21.733], [8.234, 2.496, 19.425], [9.918, 5.965, 18.006], [2.828, 4.234, 23.481], [9.379, 2.478, 23.124], [0.342, 5.98, 21.724], [9.552, 7.983, 19.243], [8.082, 7.733, 23.498], [6.713, 4.233, 22.024], [0.024, 4.23, 23.542], [4.462, 5.911, 17.727], [2.875, 2.48, 21.524], [10.468, 4.347, 15.936], [2.828, 7.735, 23.475], [1.701, 0.801, 19.837], [8.334, 9.6, 19.432], [6.964, 4.179, 19.954], [9.377, 5.979, 23.123], [6.884, 2.625, 17.905], [8.081, 4.232, 23.498], [8.131, 9.49, 21.542], [0.393, 4.232, 18.186], [0.029, 0.73, 23.545], [1.75, 7.645, 19.712], [6.717, 0.734, 22.027], [8.387, 9.543, 14.442], [5.602, 2.483, 21.734], [6.712, 7.734, 22.024], [4.212, 0.66, 19.419], [0.068, 6.06, 14.774], [1.486, 9.628, 17.964], [10.362, 7.401, 15.872], [9.649, 2.764, 15.68], [2.936, 3.119, 15.13], [2.916, 8.382, 13.821], [5.021, 9.18, 14.944], [6.861, 9.485, 18.077], [3.525, 9.388, 15.904], [2.43, 1.789, 15.895], [3.893, 0.704, 16.507], [9.312, 9.96, 17.393], [7.004, 5.905, 18.078], [2.263, 0.033, 14.815], [2.609, 6.64, 13.349], [9.473, 4.192, 19.65], [0.398, 1.497, 15.808], [5.833, 7.582, 14.648], [7.828, 9.631, 16.207], [4.617, 6.399, 15.095], [3.16, 6.159, 16.252], [6.894, 7.863, 16.174], [7.213, 4.451, 12.295]]}, "structure_after_r2SCAN": {"cell_angstrom": [10.5, 10.5, 29.0], "elements": "O O O Si O Si O Si O O O Si Si O Si O Si O O Si O O O Si Si O O O Si Si O Si O Si O Si O Si O Si O O Si O Si O O O O Si O O O O O O O O O O Si O Si O Si O O O O O Si O Hf Hf O Hf O O O O O O Hf O Hf Hf O Hf O Hf O O O O O Hf Hf Hf O O Hf O Hf O O O O Hf Hf O O O Hf O O O Hf O O Hf O O O Hf O O O O O O Hf O Hf O O O Hf O O Hf O O Hf O Ti O O Ti O O O O Ti Ti O O O O Ga O O Ti Ti O Ga O O", "tags": "11101001101000111110100100000011100101010110010010110101001111001000111022211212212212111122111211121212112121212212112221222121211121221212122111111111111111111111111", "positions_angstrom": [[2.8, 5.758, 10.15], [3.036, 0.331, 12.28], [4.633, 0.494, 10.085], [3.048, 6.274, 8.685], [6.259, 7.548, 12.773], [3.704, 4.766, 6.22], [3.866, 1.414, 7.73], [2.161, 9.875, 13.259], [10.214, 10.294, 9.924], [5.513, 8.206, 5.605], [8.988, 5.728, 13.746], [8.765, 9.824, 6.538], [5.03, 0.634, 8.547], [2.208, 0.648, 5.781], [0.15, 8.146, 11.814], [0.832, 9.494, 12.447], [5.674, 7.29, 9.224], [6.873, 9.93, 12.117], [8.456, 1.642, 10.071], [8.962, 6.721, 6.729], [5.877, 6.088, 10.276], [8.94, 5.704, 8.009], [10.147, 10.12, 5.694], [3.424, 4.661, 11.186], [7.987, 1.631, 8.525], [7.657, 6.452, 5.758], [0.04, 3.918, 9.166], [5.44, 9.821, 7.656], [5.764, 9.775, 6.049], [8.961, 4.293, 8.805], [9.07, 8.409, 12.079], [6.013, 8.658, 11.613], [0.395, 1.984, 11.021], [3.611, 1.467, 6.13], [2.461, 5.691, 5.617], [6.405, 4.659, 10.809], [8.666, 0.412, 7.728], [9.678, 0.97, 10.862], [1.766, 6.825, 7.864], [0.945, 9.422, 9.39], [6.324, 6.992, 7.803], [7.7, 4.356, 9.856], [3.6, 10.13, 10.94], [6.371, 1.542, 8.597], [6.106, 6.777, 6.197], [9.172, 0.551, 12.328], [8.414, 3.063, 7.875], [5.112, 5.533, 5.794], [2.403, 9.772, 9.952], [1.471, 6.856, 6.255], [6.427, 8.469, 10.041], [0.575, 8.016, 10.226], [4.819, 0.511, 5.453], [3.652, 5.501, 12.525], [8.879, 8.308, 7.134], [2.079, 3.722, 11.184], [3.632, 4.993, 7.84], [3.628, 3.132, 5.808], [0.726, 6.895, 12.712], [9.894, 4.273, 11.744], [8.352, 9.733, 12.76], [4.401, 8.839, 11.501], [1.202, 9.896, 6.2], [1.726, 8.403, 5.72], [8.679, 4.403, 12.853], [1.096, 9.805, 7.804], [4.09, 7.516, 8.884], [7.354, 10.024, 5.721], [8.771, 3.17, 13.945], [4.892, 3.931, 10.859], [0.517, 3.563, 10.762], [10.402, 6.494, 5.987], [4.022, 9.735, 22.944], [9.279, 9.73, 22.956], [5.169, 0.982, 23.378], [2.97, 9.688, 19.181], [1.595, 4.435, 19.655], [0.243, 2.73, 21.559], [6.769, 0.818, 15.996], [5.495, 6.234, 21.559], [5.165, 4.485, 23.373], [4.196, 7.935, 19.483], [4.018, 6.232, 22.943], [8.025, 2.73, 21.373], [5.458, 1.16, 17.578], [1.36, 0.982, 21.841], [2.435, 8.11, 16.459], [0.558, 7.865, 17.612], [1.897, 5.894, 14.779], [8.39, 6.328, 19.272], [0.246, 9.732, 21.561], [8.02, 6.234, 21.372], [1.629, 2.655, 17.615], [9.434, 2.8, 17.534], [4.146, 4.522, 19.625], [1.355, 7.981, 21.837], [5.593, 4.494, 18.217], [2.993, 2.694, 19.229], [6.956, 7.985, 19.731], [2.729, 0.987, 23.317], [0.236, 1.018, 17.949], [-0.078, 7.976, 23.371], [3.022, 6.23, 19.291], [5.165, 7.982, 23.374], [1.78, 5.975, 17.6], [9.422, 1.04, 19.462], [7.983, 0.982, 23.334], [5.739, 7.915, 18.06], [4.02, 2.732, 22.946], [6.862, 1.071, 19.69], [2.768, 6.228, 21.354], [4.318, 9.436, 17.508], [1.356, 4.48, 21.839], [2.774, 9.743, 21.356], [4.323, 2.961, 17.682], [5.5, 9.735, 21.564], [8.12, 2.728, 19.261], [9.823, 6.199, 17.852], [2.725, 4.483, 23.312], [9.277, 2.728, 22.956], [0.24, 6.229, 21.556], [9.439, 8.221, 19.08], [7.98, 7.983, 23.329], [6.61, 4.483, 21.855], [-0.078, 4.479, 23.374], [4.368, 6.163, 17.585], [2.772, 2.73, 21.355], [10.4, 4.509, 15.813], [2.726, 7.984, 23.306], [1.599, 1.052, 19.672], [8.229, 9.844, 19.273], [6.853, 4.409, 19.787], [9.274, 6.228, 22.955], [6.775, 2.863, 17.73], [7.979, 4.481, 23.329], [8.029, 9.74, 21.373], [0.288, 4.459, 18.035], [-0.074, 0.979, 23.376], [1.641, 7.877, 19.549], [6.614, 0.983, 21.858], [8.28, 9.587, 14.36], [5.499, 2.732, 21.565], [6.61, 7.983, 21.856], [4.098, 0.904, 19.209], [0.03, 6.205, 14.627], [1.378, 9.86, 17.811], [10.316, 7.562, 15.698], [9.566, 2.935, 15.572], [2.664, 3.159, 14.717], [2.819, 8.472, 13.732], [4.938, 9.358, 14.785], [6.736, 9.745, 17.933], [3.451, 9.581, 15.761], [2.268, 1.922, 15.676], [3.809, 0.93, 16.279], [9.193, 10.185, 17.252], [6.904, 6.143, 17.935], [2.103, 0.126, 14.698], [2.602, 6.715, 13.26], [9.363, 4.429, 19.488], [0.264, 1.615, 15.713], [5.776, 7.761, 14.548], [7.707, 9.843, 16.097], [4.523, 6.607, 14.972], [3.071, 6.385, 16.143], [6.773, 8.066, 16.102], [7.164, 4.512, 12.254]]}, "run_times": ["melt and quench of 2 cells with the learned potential PET-MAD, 64 runs (167 atoms): 2,525 to 5,817 s each on 4 vCPUs (AMD EPYC, Intel Xeon).", "r²SCAN relaxation, 128 runs (167 atoms): 104 to 1,191 s each on 16 vCPUs (AMD EPYC, Intel Xeon).", "HSE06 single point, 4 runs (167 atoms): 773 to 1,158 s each on 16 vCPUs (Intel Xeon)."]}